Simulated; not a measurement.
{"material": "Ba₀.₅Pb₀.₅Sn₀.₇₅Ti₀.₂₅O₃/BiScO₃ on SrSnO₃(001)", "family": "junctions of perovskite oxides", "design": {"substrate": "SrSnO3", "face": "001", "first": "Ba0.5Pb0.5Sn0.75Ti0.25O3", "second": "BiScO3"}, "junction": "Ba₀.₅Pb₀.₅Sn₀.₇₅Ti₀.₂₅O₃/BiScO₃ on SrSnO₃(001)", "structure": "perovskite", "substrate": "SrSnO₃", "face": "(001)", "method": {"program": "dft", "version": "0.2.0 for most permittivities and relaxations of superlattices", "settings": "PAW at 520 eV. Each layer is relaxed in r²SCAN as a strained bulk crystal. Its band edges are those of a dielectric-dependent hybrid, which is PBE0 with its share of exact exchange set once to the inverse of the layer's electronic permittivity in r²SCAN. r²SCAN adds the shifts from a finer k-mesh and from spin–orbit coupling. The potentials at the atoms of an r²SCAN superlattice line up the two layers, whose middles are held while the interfaces relax, and the barriers are the mean of its two interfaces'."}, "check_against_measurements": {"summary": "The barrier for holes was compared with five measured junctions (Schafranek et al., 2011; Treske et al., 2015; Baniecki et al., 2017; Kim et al., 2019; Hoffmann et al., 2026), which are too few for a verdict. Two of the five are photoemission values that their authors think 0.3 and 0.4 eV too small, and two more junctions were left out since laboratories disagree. Its mean error was 0.58 eV in a value, more than the measured values' mean size of 0.34 eV, and 0.43 eV in a change between two junctions, which beats predicting no change (0.73 eV) only through one of the five. Two barriers calculated as 1.1 eV were measured as 0.16 and 0.30 eV, and one calculated as −0.54 eV as 0.15 eV. HSE06, which hadn't been chosen beforehand, did better on the same five, with 0.37 eV in a value and 0.16 eV in a change. The barrier for electrons did worse than predicting no change, with a mean error of 1.2 eV on six junctions, whose values were derived from valence offsets and gaps, or from tunnelling fits that their authors call underestimates (Kim et al., 2017 and 2019; Cho et al., 2021). Alloys and the gaps are unchecked.", "properties": {"barrier for holes": {"bar": "missed, with too few cases, an error in a change of 0.43 eV, against a bar of 0.35 and 0.73 for predicting no change, and an error in a value of 0.58 eV, against a bar of 0.17", "least_change_taken_as_resolved": "0.75 eV"}}, "failed": {"barrier for electrons": "an error in a change of 0.83 eV, against a bar of 0.13 and 0.27 for predicting no change"}}, "warnings": "An alloy is one small ordered cell, the interfaces are undoped, and the atoms don't vibrate. Whether a layer could be grown, or would relax its strain, separate or take another structure, is untested. Each bulk layer keeps a centre of inversion, so a ferroelectric is calculated unpolarised. The superlattice's free planes can polarise. In five junctions with a titanate, barring their moves in the plane changed the r²SCAN line-up by up to 0.05 eV. Relaxed in the DFT code's r²SCAN, eleven alloys' lattice constants lay from 0.1% below to 0.8% above the interpolated ones, so an alloy's strains can be out by that much. Two B cations in equal amounts are in rock-salt order, whose gap may be far from a random alloy's. The layers share an AO plane at one interface and a BO₂ plane at the other, and the barriers are the mean of the two. Those planes leave no charge even where the cations' valences differ, so any electron gas is left out.", "definitions": "The barrier for electrons is the second layer's conduction edge less the first's, and that for holes is the first's valence edge less the second's. Of the four methods, the last is the result, and the only one that the check against measurements speaks of. The substrate only sets the lattice in the plane. Strain is positive under tension, against a lattice that in an alloy is interpolated linearly between calculated ones.", "barriers_from_the_first_layer_into_the_second_eV": {"r²SCAN": {"electrons": 0.556, "holes": -0.373}, "HSE06": {"electrons": 0.501, "holes": -0.456}, "dielectric-dependent hybrid": {"electrons": 0.449, "holes": -0.541}, "that hybrid with spin–orbit coupling": {"electrons": 0.018, "holes": -0.506}}, "calculated_alignment": "between straddling and staggered, as one barrier is under 0.1 eV", "layers": [{"material": "Ba₀.₅Pb₀.₅Sn₀.₇₅Ti₀.₂₅O₃", "is_an_ordered_model_of_an_alloy": true, "strains_along_the_cell_vectors_in_the_plane_percent": [-0.5, -0.5], "principal_strains_in_the_plane_percent": [-0.5, -0.5], "strain_along_the_growth_percent": 0.9, "mean_bonds_A": {"Sn–O": 2.06, "Ti–O": 1.985}, "mean_B_O_B_angles_degrees": {"in the plane": 170.7, "across the plane": 171.2}, "electronic_permittivity_r2scan": 5.17, "share_of_exact_exchange": 0.193, "orbitals_of_the_edges_r2scan": {"valence": {"O 2p": 0.714, "Sn 5p": 0.012, "Pb 6s": 0.26, "Pb 6p": 0.009}, "conduction": {"O 2s": 0.049, "O 2p": 0.058, "Sn 5s": 0.01, "Sn 5p": 0.053, "Ti 3d": 0.691, "Ba 6s": 0.009, "Pb 6p": 0.125}}, "gap_eV": {"r²SCAN": 3.046, "HSE06": 3.814, "dielectric-dependent hybrid": 4.054, "that hybrid with spin–orbit coupling": 3.956}, "structure_before_relaxing_A": {"symbols": ["O", "O", "O", "O", "O", "O", "O", "O", "O", "O", "O", "O", "Sn", "Sn", "Sn", "Ti", "Ba", "Pb", "Ba", "Pb"], "cell": [[5.723, 0.0, 0.0], [0.0, 5.723, 0.0], [0.0, 0.0, 8.159708]], "positions": [[1.287675, 1.573825, -0.203982], [4.149175, 1.287675, 0.203982], [1.573825, 4.435325, -0.203982], [4.435325, 4.149175, 0.203982], [0.286166, 0.0, 2.039927], [2.575334, 2.8615, 2.039927], [1.287675, 1.573825, 4.283836], [4.149175, 1.287675, 3.875873], [1.573825, 4.435325, 4.283836], [4.435325, 4.149175, 3.875873], [-0.286166, 0.0, 6.119781], [3.147666, 2.8615, 6.119781], [0.0, 0.0, 0.0], [2.8615, 2.8615, 0.0], [0.0, 0.0, 4.079854], [2.8615, 2.8615, 4.079854], [2.8615, 0.0, 2.039927], [0.0, 2.8615, 2.039927], [2.8615, 0.0, 6.119781], [0.0, 2.8615, 6.119781]]}, "structure_after_relaxing_A": {"symbols": ["O", "O", "O", "O", "O", "O", "O", "O", "O", "O", "O", "O", "Sn", "Sn", "Sn", "Ti", "Ba", "Pb", "Ba", "Pb"], "cell": [[5.723, 0.0, 0.0], [0.0, 5.723, 0.0], [-0.011417, -0.013697, 8.208562]], "positions": [[1.221681, 1.615316, 8.129327], [4.10776, 1.246495, -0.023031], [1.603823, 4.462808, 8.231593], [4.489902, 4.093986, 0.079235], [0.049124, 0.169834, 2.06023], [2.73632, 2.799656, 2.103886], [1.479361, 1.439005, 4.168844], [4.27777, 1.483927, 4.117914], [1.433813, 4.225376, 4.090648], [4.232222, 4.270298, 4.039719], [5.662459, -0.183531, 6.148332], [2.975263, 2.909646, 6.104676], [0.0, 0.0, -0.0], [2.8615, 2.8615, -0.0], [-0.005708, -0.006849, 4.104281], [2.855792, 2.854651, 4.104281], [2.886387, -0.019796, 2.097414], [0.142898, 2.75732, 2.094998], [2.825196, 0.006098, 6.111148], [-0.154315, 2.951983, 6.113565]]}}, {"material": "BiScO₃", "is_an_ordered_model_of_an_alloy": false, "strains_along_the_cell_vectors_in_the_plane_percent": [0.46, 0.46], "principal_strains_in_the_plane_percent": [0.46, 0.46], "strain_along_the_growth_percent": -0.57, "mean_bonds_A": {"Sc–O": 2.125}, "mean_B_O_B_angles_degrees": {"in the plane": 143.8, "across the plane": 142.2}, "electronic_permittivity_r2scan": 6.05, "share_of_exact_exchange": 0.165, "orbitals_of_the_edges_r2scan": {"valence": {"O 2p": 0.792, "Sc 4s": 0.006, "Sc 3d": 0.019, "Bi 6s": 0.154, "Bi 6p": 0.024}, "conduction": {"O 2s": 0.135, "O 2p": 0.121, "Sc 3s": 0.005, "Sc 4s": 0.015, "Sc 3d": 0.197, "Bi 6p": 0.527}}, "gap_eV": {"r²SCAN": 3.228, "HSE06": 3.859, "dielectric-dependent hybrid": 3.962, "that hybrid with spin–orbit coupling": 3.468}, "structure_before_relaxing_A": {"symbols": ["O", "O", "O", "O", "O", "O", "O", "O", "O", "O", "O", "O", "Sc", "Sc", "Sc", "Sc", "Bi", "Bi", "Bi", "Bi"], "cell": [[5.723, 0.0, 0.0], [0.0, 5.723, 0.0], [0.0, 0.0, 8.035018]], "positions": [[1.287675, 1.573825, -0.20087], [4.149175, 1.287675, 0.20087], [1.573825, 4.435325, -0.20087], [4.435325, 4.149175, 0.20087], [0.286158, 0.0, 2.008754], [2.575342, 2.8615, 2.008754], [1.287675, 1.573825, 4.218379], [4.149175, 1.287675, 3.816639], [1.573825, 4.435325, 4.218379], [4.435325, 4.149175, 3.816639], [-0.286158, 0.0, 6.026263], [3.147658, 2.8615, 6.026263], [0.0, 0.0, 0.0], [2.8615, 2.8615, 0.0], [0.0, 0.0, 4.017509], [2.8615, 2.8615, 4.017509], [2.8615, 0.0, 2.008754], [0.0, 2.8615, 2.008754], [2.8615, 0.0, 6.026263], [0.0, 2.8615, 6.026263]]}, "structure_after_relaxing_A": {"symbols": ["O", "O", "O", "O", "O", "O", "O", "O", "O", "O", "O", "O", "Sc", "Sc", "Sc", "Sc", "Bi", "Bi", "Bi", "Bi"], "cell": [[5.723, 0.0, 0.0], [0.0, 5.723, 0.0], [0.0, 0.0, 8.011165]], "positions": [[1.073572, 1.764365, 7.564349], [3.935072, 1.097135, 0.446816], [1.787928, 4.625865, 7.564349], [4.649428, 3.958635, 0.446816], [0.661259, 0.180367, 2.002791], [2.200241, 3.041867, 2.002791], [1.073572, 1.764365, 4.452399], [3.935072, 1.097135, 3.558766], [1.787928, 4.625865, 4.452399], [4.649428, 3.958635, 3.558766], [5.061741, -0.180367, 6.008374], [3.522759, 2.681133, 6.008374], [0.0, 0.0, -0.0], [2.8615, 2.8615, -0.0], [0.0, 0.0, 4.005582], [2.8615, 2.8615, 4.005582], [2.902888, -0.199423, 2.002791], [-0.041388, 2.662077, 2.002791], [2.820112, 0.199423, 6.008374], [0.041388, 3.060923, 6.008374]]}}], "superlattice": {"thicknesses_A": {"Ba₀.₅Pb₀.₅Sn₀.₇₅Ti₀.₂₅O₃": 22.6, "BiScO₃": 26.0}, "atoms_held": [1, 3, 6, 8, 11, 14, 17, 20, 23, 26, 29, 31, 34, 36, 39, 42, 45, 48, 51, 53, 56, 59, 63, 66, 70, 73, 76, 79, 82, 85, 89, 92, 95, 98, 102, 105, 108, 111, 115, 118], "structure_before_relaxing_A": {"symbols": ["O", "O", "O", "O", "O", "O", "O", "O", "O", "O", "O", "O", "O", "O", "O", "O", "O", "O", "O", "O", "O", "O", "O", "O", "O", "O", "O", "O", "O", "O", "O", "O", "O", "Sn", "Sn", "Sn", "Sn", "Sn", "Sn", "Sn", "Sn", "Ti", "Ti", "Ti", "Ba", "Ba", "Ba", "Pb", "Pb", "Pb", "Ba", "Ba", "Pb", "Pb", "Pb", "O", "O", "O", "O", "O", "O", "O", "O", "O", "O", "O", "O", "O", "O", "O", "O", "O", "O", "O", "O", "O", "O", "O", "O", "O", "O", "O", "O", "O", "O", "O", "O", "O", "O", "O", "O", "O", "O", "O", "Sc", "Sc", "Sc", "Sc", "Sc", "Sc", "Sc", "Sc", "Sc", "Sc", "Sc", "Sc", "Sc", "Bi", "Bi", "Bi", "Bi", "Bi", "Bi", "Bi", "Bi", "Bi", "Bi", "Bi", "Bi", "Bi"], "cell": [[5.723, 0.0, 0.0], [0.0, 5.723, 0.0], [-0.031397, -0.037667, 48.609832]], "positions": [[1.201701, 1.591346, 48.530597], [1.221681, 1.615316, 8.129327], [1.210264, 1.601619, 16.337889], [4.096343, 1.232798, 8.185531], [4.084926, 1.219101, 16.394093], [1.61524, 4.476505, 0.023031], [1.603823, 4.462808, 8.231593], [1.592406, 4.449111, 16.440155], [4.478485, 4.080289, 8.287797], [4.467068, 4.066592, 16.496359], [0.049124, 0.169834, 2.06023], [0.037707, 0.156137, 10.268792], [0.02629, 0.14244, 18.477354], [2.73632, 2.799656, 2.103886], [2.724903, 2.785959, 10.312448], [2.713486, 2.772262, 18.52101], [1.479361, 1.439005, 4.168844], [1.467944, 1.425308, 12.377406], [1.456527, 1.411611, 20.585968], [4.27777, 1.483927, 4.117914], [4.266353, 1.47023, 12.326476], [4.254936, 1.456533, 20.535038], [1.433813, 4.225376, 4.090648], [1.422396, 4.211679, 12.29921], [1.410979, 4.197982, 20.507772], [4.232222, 4.270298, 4.039719], [4.220805, 4.256601, 12.248281], [4.209388, 4.242904, 20.456843], [5.662459, 5.539469, 6.148332], [5.651042, 5.525772, 14.356894], [2.975263, 2.909646, 6.104676], [2.963846, 2.895949, 14.313238], [2.952429, 2.882252, 22.5218], [-0.0, 0.0, -0.0], [5.711583, 5.709303, 8.208562], [5.700166, 5.695606, 16.417124], [2.850083, 2.847803, 8.208562], [2.838666, 2.834106, 16.417124], [5.717292, 5.716151, 4.104281], [5.705875, 5.702454, 12.312843], [5.694458, 5.688757, 20.521405], [2.855792, 2.854651, 4.104281], [2.844375, 2.840954, 12.312843], [2.832958, 2.827257, 20.521405], [2.886387, 5.703204, 2.097414], [2.87497, 5.689507, 10.305976], [2.863553, 5.67581, 18.514538], [0.142898, 2.75732, 2.094998], [0.131481, 2.743623, 10.30356], [0.120064, 2.729926, 18.512122], [2.825196, 0.006098, 6.111148], [2.813779, -0.007599, 14.31971], [5.568685, 2.951983, 6.113565], [5.557268, 2.938286, 14.322127], [5.545851, 2.924589, 22.530689], [1.042175, 1.726698, 24.129521], [1.042175, 1.726698, 32.140686], [1.042175, 1.726698, 40.151851], [3.903675, 1.059468, 25.023153], [3.903675, 1.059468, 33.034318], [3.903675, 1.059468, 41.045483], [3.935072, 1.097135, 0.446816], [1.756531, 4.588198, 24.129521], [1.756531, 4.588198, 32.140686], [1.756531, 4.588198, 40.151851], [4.618031, 3.920968, 25.023153], [4.618031, 3.920968, 33.034318], [4.618031, 3.920968, 41.045483], [4.649428, 3.958635, 0.446816], [0.629862, 0.1427, 26.579128], [0.629862, 0.1427, 34.590293], [0.629862, 0.1427, 42.601458], [2.168844, 3.0042, 26.579128], [2.168844, 3.0042, 34.590293], [2.168844, 3.0042, 42.601458], [1.042175, 1.726698, 29.028736], [1.042175, 1.726698, 37.039901], [1.042175, 1.726698, 45.051066], [3.903675, 1.059468, 28.135103], [3.903675, 1.059468, 36.146268], [3.903675, 1.059468, 44.157433], [1.756531, 4.588198, 29.028736], [1.756531, 4.588198, 37.039901], [1.756531, 4.588198, 45.051066], [4.618031, 3.920968, 28.135103], [4.618031, 3.920968, 36.146268], [4.618031, 3.920968, 44.157433], [5.030344, 5.504966, 22.573546], [5.030344, 5.504966, 30.584711], [5.030344, 5.504966, 38.595876], [5.030344, 5.504966, 46.607041], [3.491362, 2.643466, 30.584711], [3.491362, 2.643466, 38.595876], [3.491362, 2.643466, 46.607041], [5.691603, 5.685333, 24.576337], [5.691603, 5.685333, 32.587502], [5.691603, 5.685333, 40.598667], [2.830103, 2.823833, 24.576337], [2.830103, 2.823833, 32.587502], [2.830103, 2.823833, 40.598667], [2.8615, 2.8615, 0.0], [5.691603, 5.685333, 28.581919], [5.691603, 5.685333, 36.593084], [5.691603, 5.685333, 44.604249], [2.830103, 2.823833, 28.581919], [2.830103, 2.823833, 36.593084], [2.830103, 2.823833, 44.604249], [2.871491, 5.48591, 26.579128], [2.871491, 5.48591, 34.590293], [2.871491, 5.48591, 42.601458], [5.650215, 2.62441, 26.579128], [5.650215, 2.62441, 34.590293], [5.650215, 2.62441, 42.601458], [2.788715, 0.161756, 22.573546], [2.788715, 0.161756, 30.584711], [2.788715, 0.161756, 38.595876], [2.788715, 0.161756, 46.607041], [0.009991, 3.023256, 30.584711], [0.009991, 3.023256, 38.595876], [0.009991, 3.023256, 46.607041]]}, "structure_after_relaxing_A": {"symbols": ["O", "O", "O", "O", "O", "O", "O", "O", "O", "O", "O", "O", "O", "O", "O", "O", "O", "O", "O", "O", "O", "O", "O", "O", "O", "O", "O", "O", "O", "O", "O", "O", "O", "Sn", "Sn", "Sn", "Sn", "Sn", "Sn", "Sn", "Sn", "Ti", "Ti", "Ti", "Ba", "Ba", "Ba", "Pb", "Pb", "Pb", "Ba", "Ba", "Pb", "Pb", "Pb", "O", "O", "O", "O", "O", "O", "O", "O", "O", "O", "O", "O", "O", "O", "O", "O", "O", "O", "O", "O", "O", "O", "O", "O", "O", "O", "O", "O", "O", "O", "O", "O", "O", "O", "O", "O", "O", "O", "O", "Sc", "Sc", "Sc", "Sc", "Sc", "Sc", "Sc", "Sc", "Sc", "Sc", "Sc", "Sc", "Sc", "Bi", "Bi", "Bi", "Bi", "Bi", "Bi", "Bi", "Bi", "Bi", "Bi", "Bi", "Bi", "Bi"], "cell": [[5.723, 0.0, 0.0], [0.0, 5.723, 0.0], [-0.031397, -0.037667, 48.609832]], "positions": [[1.227519, 1.525444, 48.175571], [1.221681, 1.615316, 8.129327], [1.195116, 1.59244, 16.317396], [4.096343, 1.232798, 8.185531], [4.076071, 1.212827, 16.422176], [1.693337, 4.580241, -0.29933], [1.603823, 4.462808, 8.231593], [1.575499, 4.434408, 16.407604], [4.478485, 4.080289, 8.287797], [4.444262, 4.066801, 16.508933], [0.148463, 0.008002, 2.048526], [0.037707, 0.156137, 10.268792], [0.076716, 0.120249, 18.489603], [2.865303, 2.817051, 2.155017], [2.724903, 2.785959, 10.312448], [2.60224, 2.760842, 18.514298], [1.517808, 1.416607, 4.206738], [1.467944, 1.425308, 12.377406], [1.323353, 1.448468, 20.729434], [4.297212, 1.453919, 4.09358], [4.266353, 1.47023, 12.326476], [4.155073, 1.383096, 20.402855], [1.494204, 4.243787, 4.135542], [1.422396, 4.211679, 12.29921], [1.425433, 4.216274, 20.647485], [4.33575, 4.22293, 3.987047], [4.220805, 4.256601, 12.248281], [4.226997, 4.177598, 20.325352], [5.655954, 5.535179, 6.147171], [5.651042, 5.525772, 14.356894], [3.035687, 2.914173, 6.113759], [2.963846, 2.895949, 14.313238], [3.073764, 2.688559, 22.466051], [-0.022091, 0.005793, -0.014179], [5.711583, 5.709303, 8.208562], [5.690881, 5.682002, 16.422955], [2.850083, 2.847803, 8.208562], [2.82593, 2.826542, 16.414407], [5.73138, 5.733861, 4.103374], [5.705875, 5.702454, 12.312843], [5.676081, 5.655288, 20.547069], [2.746321, 2.833164, 4.087429], [2.844375, 2.840954, 12.312843], [2.943841, 2.860198, 20.506651], [2.857963, 5.696899, 2.117947], [2.87497, 5.689507, 10.305976], [2.83855, 5.665283, 18.520786], [-0.288405, 2.931488, 2.200462], [0.131481, 2.743623, 10.30356], [0.14545, 2.688433, 18.488656], [2.837762, -0.00128, 6.130275], [2.813779, -0.007599, 14.31971], [5.491618, 2.954878, 6.133237], [5.557268, 2.938286, 14.322127], [5.889253, 2.815321, 22.408663], [1.215404, 1.639764, 24.205357], [1.042175, 1.726698, 32.140686], [1.026283, 1.725357, 40.143828], [3.911914, 1.032354, 24.715869], [3.903675, 1.059468, 33.034318], [3.881622, 1.052241, 41.035002], [3.992695, 1.103294, 0.065965], [1.86991, 4.668435, 24.284887], [1.756531, 4.588198, 32.140686], [1.736047, 4.581652, 40.130918], [4.618319, 3.946306, 25.079381], [4.618031, 3.920968, 33.034318], [4.591919, 3.93656, 41.067434], [4.577239, 4.023077, 0.226263], [0.624004, 0.096181, 26.588263], [0.629862, 0.1427, 34.590293], [0.63159, 0.17433, 42.571281], [2.208976, 3.110569, 26.590493], [2.168844, 3.0042, 34.590293], [2.156547, 2.969505, 42.572922], [1.084285, 1.742979, 29.019298], [1.042175, 1.726698, 37.039901], [1.008969, 1.734674, 44.970885], [3.982852, 1.125051, 28.090282], [3.903675, 1.059468, 36.146268], [3.913809, 1.066795, 44.108472], [1.805404, 4.615031, 29.012135], [1.756531, 4.588198, 37.039901], [1.658535, 4.535877, 45.025256], [4.67167, 3.922484, 28.150191], [4.618031, 3.920968, 36.146268], [4.661228, 3.853433, 44.310872], [5.233834, 5.658912, 22.545644], [5.039217, 5.503678, 30.579463], [5.030344, 5.504966, 38.595876], [5.133818, 5.471122, 46.581423], [3.510535, 2.667653, 30.591511], [3.491362, 2.643466, 38.595876], [3.372858, 2.620313, 46.559515], [5.786675, 5.660448, 24.565904], [5.691603, 5.685333, 32.587502], [5.682147, 5.675304, 40.581131], [2.844352, 2.88324, 24.551835], [2.830103, 2.823833, 32.587502], [2.822222, 2.837873, 40.593499], [2.874244, 2.902788, 0.02454], [5.690965, 5.723109, 28.575631], [5.691603, 5.685333, 36.593084], [5.731644, 5.695692, 44.573729], [2.874251, 2.818549, 28.598011], [2.830103, 2.823833, 36.593084], [2.750221, 2.84258, 44.577142], [2.813826, 5.420955, 26.498228], [2.871491, 5.48591, 34.590293], [2.875973, 5.526592, 42.593406], [5.666473, 2.677349, 26.60981], [5.650215, 2.62441, 34.590293], [5.651376, 2.585407, 42.619305], [2.951225, 0.368663, 22.748906], [2.787175, 0.153438, 30.586383], [2.788715, 0.161756, 38.595876], [2.792379, 0.295221, 46.775112], [0.023745, 3.039324, 30.580485], [0.009991, 3.023256, 38.595876], [-0.121093, 3.121542, 46.438373]]}}, "run_times": ["r²SCAN relaxation of a strained layer in the DFT code, 4 runs (20 atoms): 48 to 68 s each on 16 vCPUs (AMD EPYC, Intel Xeon).", "r²SCAN bands and permittivity of a strained layer in the DFT code, 2 runs (20 atoms): 103 to 106 s each on 16 vCPUs (AMD EPYC, Intel Xeon).", "r²SCAN, HSE06, dielectric-dependent hybrid and spin–orbit levels of a strained layer in the DFT code, 2 runs (20 atoms): 163 to 373 s each on 16 vCPUs (AMD EPYC, Intel Xeon).", "r²SCAN relaxation of the superlattice (120 atoms): 254 s on 16 vCPUs (AMD EPYC)."]}